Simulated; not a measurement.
{"formula": "Pd2In3", "space_group": "P-3m1", "property": "the formation energy and the cohesive energy", "method": {"name": "the RPA on formation and cohesion, starting from the crystal as relaxed in r²SCAN", "program": "VASP 6.6.1", "as_run": ["VASP calculated the energy by the RPA, with exact exchange, on r²SCAN's orbitals, for the structure that r²SCAN relaxed, and moved no atom."], "by_quantity": ["formation energy: RPA; from fcc In", "cohesive energy: RPA"], "in_general": "Exact exchange plus correlation in the random-phase approximation (RPA), on r²SCAN's orbitals, for the relaxed crystal, its elements and most free atoms, without vibrations. It takes metals and magnets. In our tests it missed 41 measured formation enthalpies by 0.05 eV per atom on average, and r²SCAN by 0.07. Twelve light insulators' cohesive energies were 0.1 to 0.4 eV per atom below the measurements in Goldzak et al. (2022). VASP gives the exchange and correlation energies. In a second check, our DFT code repeats them for the crystal and most elements, but no free atom. Our own scripts combine and extrapolate runs with several cutoffs, k-meshes, boxes and frozen cores.", "caveats": ["The error is judged from the changes with the k-mesh and from tests against a second program. The cohesive energy's error also has an allowance for the free atoms, which is largest, and partly a guess, for an open d shell. Both errors leave out the RPA's own error.", "The RPA's orbitals, r²SCAN's and not PBEsol's, were chosen here partly because they matched measured energies and volumes slightly better, in tests that may have included this crystal."]}, "notes": ["VASP calculated the energy by the RPA, with exact exchange, on r²SCAN's orbitals, for the structure that r²SCAN relaxed, and moved no atom.", "The exact exchange has a correction for the frozen outer core of In, from separate runs with and without those shells in the valence.", "The error is judged from the changes with the k-mesh and from tests against a second program. The cohesive energy's error also has an allowance for the free atoms, which is largest, and partly a guess, for an open d shell. Both errors leave out the RPA's own error. Between two forms of one formula the elements cancel, which usually leaves an error of 0.01 to 0.025 eV per atom. The calculations went as far as 80 k-points for Pd₂In₃, with reduced cutoffs on the finest mesh."], "structure": {"cell": {"a": 4.562, "c": 5.536}, "sites": [["Pd", "2d", "1/3", "2/3", 0.149], ["In", "1a", 0, 0, 0], ["In", "2d", "1/3", "2/3", 0.6443]], "relaxed_in": "r²SCAN", "starting_structure": "a calculated one from the Materials Project"}, "values": {"formation_energy_by_the_RPA_in_eV_per_atom": "-0.55 (from fcc In)", "cohesive_energy_by_the_RPA_in_eV_per_atom": 3.46}, "notes_on_the_results": {"notes": ["Formation energy by the RPA: −0.55 ± 0.03 eV per atom, from fcc Pd (space group Fm-3m) and fcc In (space group Fm-3m), whose energies were found beforehand. Solid Pd and In are as r²SCAN+rVV10 relaxed them.", "r²SCAN itself gives a formation energy of −0.556 eV per atom, from tetragonal In (space group I4/mmm).", "Cohesive energy by the RPA: 3.46 ± 0.08 eV per atom, from free atoms, without zero-point motion. For comparison, it gives 3.57 for fcc Pd and 2.47 for fcc In, in eV per atom.", "r²SCAN itself gives a cohesive energy of 3.63 eV per atom. All of these leave out spin–orbit coupling, which lowers a free atom of In, whose shell is open. That alone would make a measured cohesive energy lower, by up to about 0.13 eV per atom."], "on_the_method": {"uncertainty_of_the_calculation": {"formation energy": "0.03 eV per atom", "cohesive energy": "0.08 eV per atom"}}}, "run_times": {"this_calculation": ["Choice of k-meshes: 1 s on 4 vCPUs (AMD EPYC).", "VASP, r²SCAN ground state (5 atoms, 3,888 k-points): 5.0 min on 16 vCPUs (AMD EPYC).", "VASP, RPA@r²SCAN total energy with its ground state (5 atoms, 12 k-points, 460 eV cutoff, all bands, 307 eV response cutoff): 16 min on 32 vCPUs (AMD EPYC).", "VASP, EXX@r²SCAN energy with its ground state, 2 runs (5 atoms, 18 k-points): 52 to 73 s each on 16 vCPUs (Intel Xeon).", "VASP, RPA@r²SCAN total energy at reduced cutoffs with its ground state, 2 runs (5 atoms, 380 eV cutoff, bands to 190 eV, 129 eV response cutoff): 87 s (12 k-points) and 6.6 min (36 k-points) on 16 vCPUs (Intel Xeon).", "VASP, RPA@r²SCAN total energy at reduced cutoffs with its ground state (5 atoms, 80 k-points, 380 eV cutoff, bands to 190 eV, 129 eV response cutoff): 21 min on 32 vCPUs (Intel Xeon).", "Together these used 24 vCPU-hours."]}}